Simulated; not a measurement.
{"formula": "NbFeP2", "space_group": "Pnma", "property": "magnetic ordering temperature, exchange couplings and magnons", "method": {"name": "r²SCAN linear response, with a classical Monte Carlo", "program": "The DFT code and UppASD 6.0.2"}, "notes": ["These values belong to the calculated collinear order, which may well not be the real one, and another order would have others.", "The spins are turned slightly, with all the electrons free to relax, and the energy is mapped on E = −Σ J e·e over pairs of unit vectors, so a positive J favours parallel spins.", "The Curie–Weiss temperature is much rougher than an ordering temperature, and can have the wrong sign where couplings compete.", "A coupling's neighbours are the number of such pairs that an atom of its first site has, on average.", "The remaining notes are on the crystal's structure and ground state.", "r²SCAN puts the magnetic metals Cr, Fe and Co too low in energy beside many of their compounds, so one that has been made can seem unstable, most of all where that element is among its competing phases.", "r²SCAN can give a metal moments that are too large, or that the real one lacks, and can choose the wrong order."], "structure": {"cell": {"a": 5.497, "b": 3.3, "c": 12.308}, "sites": [["Nb", "4c", 0.0109, 0.25, 0.1701], ["Fe", "4c", 0.0122, 0.25, 0.4176], ["P", "4c", 0.1448, 0.25, 0.6918], ["P", "4c", 0.1981, 0.25, 0.9622]], "relaxed_in": "r²SCAN", "starting_structure": "a calculated one from the Alexandria database"}, "values": {"curie_temperature_K": 483, "mean_field_temperature_K": 759, "curie_weiss_temperature_K": 759, "model_keeps_the_order": true, "magnon_bandwidth_meV": 345, "spin_wave_stiffness_meV_Å2": 353, "exchange_stiffness_pJ_per_m": 4.6, "mean_spins_with_what_they_induce_μB": {"Fe": 1.82}, "chief_couplings": [{"pair": "Fe–Fe", "distance_Å": 2.62, "neighbours": 2, "J_meV": 39.9}, {"pair": "Fe–Fe", "distance_Å": 3.3, "neighbours": 2, "J_meV": 37.6}, {"pair": "Fe–Fe", "distance_Å": 4.96, "neighbours": 2, "J_meV": 4.7}, {"pair": "Fe–Fe", "distance_Å": 5.5, "neighbours": 2, "J_meV": -9.0}, {"pair": "Fe–Fe", "distance_Å": 5.96, "neighbours": 4, "J_meV": 9.0}, {"pair": "Fe–Fe", "distance_Å": 5.96, "neighbours": 2, "J_meV": 0.9}, {"pair": "Fe–Fe", "distance_Å": 6.99, "neighbours": 4, "J_meV": -1.6}, {"pair": "Fe–Fe", "distance_Å": 7.58, "neighbours": 2, "J_meV": 3.5}]}, "ground_state": {"method": "r²SCAN", "program": "dft", "energy_above_hull_meV_per_atom": 80, "magnetic_order": "ferromagnetic"}, "notes_on_the_results": {"notes": ["In this calculation it is a metal.", "All of one atom's couplings add up to: Fe +196 meV. The model fades them out between 12 and 24 Å, and each sum is of the faded ones, though the chief couplings are given whole.", "In the model this order is stable against every small turn, so no spiral, canting or other order lies lower.", "The magnons are from linear spin-wave theory without anisotropy. Their stiffness is the geometric mean of three principal values that run from 60 to 1000 meV Å². The higher magnons would be broadened by the electrons' spin flips.", "The response is on a k-mesh of 400 points, with a smearing of 0.1 eV.", "A metal's distant couplings converge slowly. In our test on 142 metals of up to 16 atoms, by the force theorem, a k-mesh 1.5 times as fine, with the couplings faded out by 36 Å, changed the mean-field temperature by a median 1%. It changed those stiffnesses and magnon speeds that we would give as values by a median 3%, and one in ten by over 14%, and it reversed the order's stability against small turns in 9 of the metals."]}, "run_times": {"this_property": ["r²SCAN single point (16 atoms, 80 k-points, spin-polarised, light settings): 29 s on 4 vCPUs (Intel Xeon).", "r²SCAN single point with exchange couplings (16 atoms, 400 k-points, spin-polarised): 21 min on 8 vCPUs (Intel Xeon).", "UppASD, classical Heisenberg Monte Carlo temperature scan with the model's ground state and spin waves (4 spins and 2,100 couplings per cell, supercells of some thousands of spins): 8.4 min on 2 vCPUs (AMD EPYC).", "Together these used 3.2 vCPU-hours."]}}